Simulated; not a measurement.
{"formula": "LuWO4Cl", "space_group": "P-1", "property": "electronic permittivity and Born charges", "method": {"name": "HSE06 perturbation theory, with the ions held, on the structure from r²SCAN", "program": "dft", "known_error": "In our tests of HSE06 on 19 crystals without moments, the electronic permittivity was typically 2% from the measured one, and at worst 35% too low."}, "notes": ["The indices and the reflectance, at normal incidence, hold well below the gap and above the vibrations, and the polarisability is by Clausius and Mossotti's relation. A single permittivity is a mean over directions, and the single index and the reflectance follow from the mean electronic permittivity. The principal indices are listed lowest first, and the birefringence is their spread.", "Tensors have x along a and y in the plane of a and b, and a Born tensor is that of the atom at its site's listed position, with a row for each direction of the field. An element's sites are numbered in the structure's order.", "The structure's stability wasn't tested in HSE06.", "The values leave out spin–orbit coupling.", "The remaining notes are on the crystal's structure and ground state.", "In a wide-gap oxide of Ti, V, Nb, Ta, Mo or W, the gap in r²SCAN is typically 0 to 15% below the measured edge of absorption, by our tests."], "structure": {"cell": {"a": 5.891, "b": 6.51, "c": 6.862, "alpha": 73.56, "beta": 76.96, "gamma": 70.64}, "sites": [["Lu", "2i", 0.2422, 0.2008, 0.3679], ["W", "2i", 0.3814, 0.3561, 0.7644], ["O", "2i", 0.0909, 0.5218, 0.701], ["O", "2i", 0.3594, 0.252, 0.0319], ["O", "2i", 0.4182, 0.4749, 0.3116], ["O", "2i", 0.4746, 0.1294, 0.6313], ["Cl", "2i", -0.0015, 0.0329, 0.7293]], "relaxed_in": "r²SCAN", "starting_structure": "a calculated one from the Materials Project"}, "values": {"electronic_permittivity": 3.31, "refractive_index": 1.82, "principal_refractive_indices": [1.787, 1.818, 1.851], "birefringence": 0.064, "reflectance_below_the_gap": 0.084, "electronic_polarisability_Å3_per_formula_unit": 12.2, "electronic_permittivity_tensor": [[3.31, 0.09, -0.04], [0.09, 3.26, -0.04], [-0.04, -0.04, 3.36]], "born_charges_e": [{"site": "Lu", "mean": 4.41, "tensor": [[4.4, 0.21, 0.07], [0.17, 4.45, -0.2], [-0.07, -0.11, 4.37]]}, {"site": "W", "mean": 4.57, "tensor": [[4.48, 0.02, -0.25], [0, 4.42, -0.11], [0.01, -0.09, 4.8]]}, {"site": "O1", "mean": -1.86, "tensor": [[-2.69, 1.4, -0.54], [1.36, -1.95, 0.48], [-0.49, 0.31, -0.95]]}, {"site": "O2", "mean": -1.88, "tensor": [[-0.75, 0, 0.15], [0.01, -0.81, 0.32], [0.12, 0.26, -4.09]]}, {"site": "O3", "mean": -1.89, "tensor": [[-2.65, -1.43, 0.65], [-1.28, -1.74, 0.51], [0.58, 0.4, -1.28]]}, {"site": "O4", "mean": -2.16, "tensor": [[-1.46, 0.09, -0.27], [0.1, -3.35, -1.02], [-0.42, -0.84, -1.68]]}, {"site": "Cl", "mean": -1.17, "tensor": [[-1.34, -0.29, 0.19], [-0.36, -1.01, 0.02], [0.27, 0.07, -1.17]]}]}, "ground_state": {"method": "r²SCAN", "program": "dft", "energy_above_hull_meV_per_atom": 0, "magnetic_order": "none"}, "run_times": {"this_property": ["HSE06 single point (14 atoms, 12 k-points): 10 s on 16 vCPUs (AMD EPYC).", "HSE06 DFPT permittivity and Born charges with their ground state (14 atoms, 12 k-points, further k-points of its own for the field's response): 67 s on 16 vCPUs (AMD EPYC).", "Together these used 21 vCPU-minutes."]}}